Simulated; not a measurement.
{"formula": "Cs2SO4", "space_group": "Pnma", "property": "relaxed structure and ground state", "method": {"name": "RPBE", "program": "dft", "in_general": "The crystal is relaxed with density functional theory in a plane-wave PAW code, using RPBE, a GGA functional, with spin. DFT starts from a learned potential's guess (PET-MAD or PET-OMat) where that lies near the starting structure, and from the starting structure too where the guess goes far. A few collinear magnetic orders are tried wherever a moment survives, and the relaxation keeps the starting symmetry unless such an order lowers it. All this is at 0 K, for perfectly ordered crystals, without zero-point energy, spin–orbit coupling, a Hubbard U or long-range dispersion forces."}, "values": {"volume_Å3_per_atom": 24.04, "density_g_per_cm3": 3.57, "formation_energy_eV_per_atom": -1.719, "band_gap_eV": 4.69, "least_direct_gap_eV": 4.69, "magnetic_order": "none"}, "structure": {"cell": {"a": 9.018, "b": 6.451, "c": 11.57}, "sites": [["Cs", "4c", 0.0026, 0.25, 0.1849], ["Cs", "4c", 0.3425, 0.25, 0.9118], ["S", "4c", 0.2584, 0.25, 0.5862], ["O", "4c", 0.2041, 0.25, 0.4621], ["O", "4c", 0.4253, 0.25, 0.5888], ["O", "8d", 0.2004, 0.0585, 0.6464]], "relaxed_in": "RPBE", "starting_structure": "a measured one from the Crystallography Open Database", "before_relaxation": {"space_group": "Pnma", "cell": {"a": 8.239, "b": 6.256, "c": 10.937}, "sites": [["Cs", "4c", 0.0112, 0.25, 0.2015], ["Cs", "4c", 0.323, 0.25, 0.9094], ["S", "4c", 0.2594, 0.25, 0.5827], ["O", "4c", 0.2023, 0.25, 0.4546], ["O", "4c", 0.4374, 0.25, 0.5867], ["O", "8d", 0.1961, 0.0576, 0.6446]]}}, "measured": ["Measured at an unlisted temperature: a = 8.239 Å, b = 6.256 Å and c = 10.937 Å (Weber et al., Journal of Physics: Condensed Matter 1, 8543, 1989; COD 1530987). The relaxed volume is 19.4% larger. In the measured cell, the relaxed fractional coordinates put every atom within 0.20 Å of its measured place. One Cs atom's nearest neighbours in the measured crystal include O at 3.18 Å, and in the relaxed one those two lie 3.76 Å apart."], "notes_on_the_results": {"notes": ["Relaxed Cs₂SO₄: space group Pnma, 28 atoms in the primitive cell, 24.04 Å³ per atom, 3.57 g/cm³", "Neighbours: Cs1 has 9 O at 3.18 to 3.69 Å. Cs2 has 11 O at 3.30 to 3.81 Å [2 more O at 4.52 Å]. S has 4 O (3 at 1.51 and 1 at 1.52 Å). O1 has 1 S at 1.52 Å and 5 Cs at 3.18 to 3.69 Å. O2 has 1 S at 1.51 Å and 5 Cs at 3.24 to 3.81 Å. O3 has 1 S at 1.51 Å and 5 Cs at 3.34 to 3.55 Å. The shortest Cs–S distance is 3.75 Å.", "Formation energy: −1.719 eV per atom, from bcc Cs (space group Im-3m), orthorhombic S₈ (space group Fddd) and O₂ molecules.", "Magnetism: no moments survive from a start with parallel spins.", "Band gap (RPBE): 4.69 eV, direct, at Γ."]}, "run_times": {"this_calculation": ["RPBE single point, 2 runs (28 atoms): 23 s (60 k-points) and 53 s (24 k-points, spin-polarised) on 4 vCPUs (AMD EPYC).", "RPBE relaxation, 2 runs (28 atoms): 9 s (18 k-points, 2 steps) and 60 s (24 k-points, 12 steps) on 16 vCPUs (AMD EPYC).", "RPBE single point with band energies (28 atoms, 18 k-points, bands at 54 k-points): 21 s on 16 vCPUs (AMD EPYC).", "RPBE single point with band energies (28 atoms, 18 k-points, bands at 4 k-points): 16 s on 4 vCPUs (AMD EPYC).", "Together these used 30 vCPU-minutes."]}}